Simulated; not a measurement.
{"material": "amorphous Hf₇₅Sr₁₉Al₆ oxynitride with 28% N", "nominal_atomic_percent": {"Al": 2.34, "Hf": 29.28, "N": 17.07, "O": 43.89, "Sr": 7.42}, "how_its_cells_were_made": "The learned potential PET-MAD-S 1.6 cooled 6 melts of about 102 atoms (starting temperature 4400 to 4500 K) at 98 to 99 K/ps, with its pressure corrected to DFT's, to 45% of their starting temperature, and then to 300 K in a few ps. VASP, in r²SCAN+rVV10 without spin, then relaxed each glass's atoms and volume at 0 K. Springs kept the hot anions from pairing. So fast a quench leaves more disorder than a real glass has, and the composition may really crystallise or unmix.", "cell": "Number 4 of 6. One cell's values scatter about the glass's.", "atoms_in_the_cell": {"Al": 3, "Hf": 29, "N": 17, "O": 44, "Sr": 7}, "structure": {"method": "A learned potential's quench, last relaxed in r²SCAN+rVV10 by our DFT code.", "cubic_cell_side_angstrom": 11.234, "positions_angstrom": {"Al": [[3.65, 10.29, 11.02], [3.44, 3.66, 9.84], [4.81, 9.78, 3.02]], "Hf": [[6.77, 3.9, 9.84], [4.69, 4.88, 6.69], [10.77, 5.09, 3.71], [9.15, 8.41, 0.95], [8.91, 2.6, 1.98], [1.49, 11.03, 5.06], [0.95, 1.93, 8.21], [7.47, 6.76, 7.36], [3.72, 8.1, 5.5], [5.79, 10.92, 6.28], [3.62, 1.03, 1.92], [8.18, 5.45, 1.06], [0.75, 2.11, 3.06], [1.61, 5.09, 7.03], [3.95, 2.22, 5.17], [5.03, 8.98, 8.55], [9.34, 1.73, 5.17], [9.87, 4.07, 7.37], [6.68, 0.84, 3.27], [10.21, 10.64, 2.99], [0.51, 0.29, 0.23], [4.43, 1.04, 9.1], [7.29, 4.56, 4.48], [6.64, 10.95, 0.19], [3.03, 6.45, 10.08], [10.76, 6.91, 9.27], [6.37, 7.68, 11.05], [9.16, 1.99, 10.01], [7.0, 2.72, 7.02]], "N": [[11.03, 0.7, 4.51], [2.5, 1.2, 3.9], [7.84, 9.31, 11.02], [2.97, 3.63, 6.19], [2.76, 2.14, 9.18], [11.07, 1.11, 9.75], [5.18, 11.06, 4.33], [5.67, 3.43, 5.52], [5.21, 8.95, 6.5], [8.48, 3.68, 5.9], [0.49, 4.08, 8.43], [8.43, 3.13, 8.56], [6.66, 7.77, 8.9], [7.5, 7.3, 1.54], [8.37, 3.38, 0.07], [4.62, 0.67, 0.02], [10.48, 1.28, 1.68]], "O": [[9.75, 6.64, 11.2], [7.52, 0.9, 6.27], [10.49, 2.14, 6.85], [9.24, 5.99, 8.11], [2.68, 4.64, 11.08], [1.17, 6.9, 10.62], [6.91, 4.67, 2.46], [5.01, 3.61, 10.71], [3.4, 7.83, 8.71], [4.38, 6.87, 0.22], [0.03, 5.07, 5.76], [6.02, 10.78, 8.36], [0.87, 6.91, 7.74], [1.38, 0.34, 7.0], [6.28, 10.24, 2.15], [1.84, 1.59, 1.22], [0.67, 9.7, 3.65], [3.33, 6.28, 6.09], [6.37, 4.88, 7.97], [4.45, 8.2, 3.64], [6.3, 6.09, 5.63], [8.88, 5.87, 4.19], [6.87, 5.67, 10.75], [3.57, 10.43, 9.16], [10.21, 2.99, 3.8], [7.73, 2.54, 3.71], [8.41, 8.19, 6.37], [1.9, 10.1, 11.09], [10.72, 9.9, 1.04], [9.8, 4.54, 1.91], [4.37, 1.0, 6.76], [10.48, 8.76, 9.09], [5.83, 2.42, 8.63], [1.14, 4.02, 2.76], [4.92, 2.22, 2.86], [3.49, 5.01, 8.58], [8.5, 0.13, 3.93], [5.15, 9.32, 10.85], [7.49, 1.14, 1.44], [9.28, 8.88, 2.99], [0.37, 6.77, 3.25], [3.51, 10.21, 1.89], [2.09, 9.13, 5.82], [7.84, 0.62, 10.02]], "Sr": [[7.32, 7.96, 4.0], [0.42, 4.53, 0.32], [1.55, 8.38, 1.81], [8.43, 9.86, 8.61], [10.76, 7.86, 5.29], [1.52, 9.45, 8.36], [4.6, 4.68, 1.56]]}}, "density": {"method": "The volume that VASP's r²SCAN+rVV10 gave after the learned potential's quench.", "known_error": "It was 4% from the measured density (root mean square) in 45 oxide glasses and dense films.", "g_per_cm3": 7.98}, "thermal_conductivity": {"method": "Calculated by the harmonic theory of Allen and Feldman, in r²SCAN+rVV10 without spin, by our plane-wave PAW DFT code. That relaxed the cell's atoms again at its volume, to 0.003 eV/Å, and found its force constants by perturbation theory, at 500 eV and Γ. They were interpolated to 4×4×4 wavevectors, with the long-ranged forces of the Born charges. A mode's diffusivity sums its couplings to the others by the heat flux, and we gave that sum's delta function a Gaussian's standard deviation of 1.1 meV, which is four spacings of the lower half of the modes. The modes have Bose–Einstein statistics, and the structure is frozen at every temperature. Anharmonicity, the long free paths of sound waves, any electrons' heat and a film's interfaces are left out.", "known_error": "It usually reads low, and it failed its check on films. For about 55 bulk oxide glasses at room temperature, it gave a median 0.8 of the measured value, and 0.65 to 1.1 for eight in ten. About a quarter of those were measured as diffusivities, which we multiplied by our own heat capacities. For 19 oxide and nitride films the median was 0.8 too, but that range was 0.5 to 1.6, and it predicted the changes between one laboratory's films no better than assuming none. In–Zn and In–Ga–Zn oxides read 0.45 to 0.75, and no oxide of Hf or Zr could be checked. Other temperatures are nearly unchecked, and the cold values can be much lower still, as Si₃N₄'s was at 100 K.", "at_300_k_w_per_m_k": 0.638, "along_x_y_and_z_at_300_k_w_per_m_k": [0.647, 0.646, 0.622], "by_temperature_w_per_m_k": {"100 K": 0.348, "150 K": 0.454, "200 K": 0.535, "250 K": 0.594, "300 K": 0.638, "400 K": 0.694, "500 K": 0.726, "600 K": 0.745}}, "dielectric_response": {"method": "Perturbation theory in r²SCAN+rVV10 by our DFT code, on a shifted 2×2×2 mesh, with the ions' part from the harmonic modes at Γ. One soft mode can dominate that part in a cell.", "known_error": "These weren't themselves checked against measurements. In 356 oxide cells both constants were a median 2% above those of a method in VASP, whose static constant erred by about 25% against measured oxides. That one was 1.6 to 1.8 times too high for five of nine films with much La or Zr, and only 0.4 to 0.6 of the four highest measured constants, those of Nb₂O₅, SrTa₂O₆, LaLuO₃ and a bismuth borate.", "electronic_dielectric_constant": 4.53, "static_dielectric_constant": 17.6, "mean_born_charges_e": {"Al": 2.67, "Hf": 4.53, "N": -3.06, "O": -2.41, "Sr": 2.67}}, "run_times": ["r²SCAN+rVV10 relaxation, perturbation theory with a field and Allen–Feldman sums in our DFT code (100 atoms): 944 s on 16 vCPUs (AMD EPYC)."]}